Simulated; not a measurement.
{"formula": "ScCu8", "space_group": "I4/mmm", "property": "optical response and colour of a metal", "method": {"name": "r²SCAN", "program": "dft", "known_error": "In our tests on 21 metals, its reflectance near 633 nm missed the measured one by 4 percentage points in the median, but by 19 to 28 in copper, TiN and AuAl₂, and in an earlier test by 38 in VN."}, "notes": ["The spectrum is that of independent particles, without local fields or spin–orbit coupling. The free electrons' damping isn't calculated, but taken as 0.1 eV. The transitions between bands are smeared by 0.1 eV, and their lifetimes, which would smooth peaks and dips, are left out.", "A reflectance is a flat surface's at normal incidence, and the colour is that of its mirror reflection in daylight. They and ε are means over polarisations. The film is free-standing and has that mean ε, and the sunlight is AM1.5G. The sphere is far smaller than the wavelength, and a value for a range is a mean over photon energy. The dip is the lowest clear local minimum from 390 to 750 nm, and its place is only rough.", "r²SCAN puts the filled d bands of Cu too high, so any transitions from them begin too low, in a true metal by some tenths of an eV.", "The lowest plasmon is taken as the first energy at which ε₁ rises through zero with an ε₂ under 2, or under 5 if that zero is sharp. The strongest peak of energy loss can lie far higher. Over 8 eV ε₁ often grazes zero, so the plasmon can be many eV wide, and another zero could have counted. Its energy hasn't been tested against measurement."], "values": {"unscreened_plasma_energy_of_free_electrons_eV": 5.23, "least_unscreened_plasma_energy_over_polarisations_eV": 4.76, "polarisation_of_plasmon_and_onset": "along c", "lowest_plasmon_eV": 11.59, "interband_onset_eV": null, "reflectance_percent": {"450 nm": 48, "550 nm": 52, "633 nm": 66, "650 nm": 69}, "permittivity_at_633_nm": {"ε1": -9.3, "ε2": 10}, "dip_in_reflectance": {"wavelength_nm": 500, "reflectance_percent": 45}, "interband_ε2": {"0.5 eV": 135, "0.75 eV": 63, "1 eV": 33, "1.25 eV": 23, "1.5 eV": 18, "2 eV": 10, "3 eV": 14, "5 eV": 5.3}, "plasmonic_quality_−ε1/ε2_at_633_nm": 0.89, "colour_CIELAB": {"L*": 78, "a*": 9, "b*": 6, "C*": 11}, "sunlight_absorbed_by_an_opaque_piece_percent": 31, "daylight_through_a_10_nm_film_percent": 38, "width_of_hyperbolic_range_eV": 0.0, "absorption_of_a_small_sphere_in_water_um2_per_um3": {"400 to 700 nm": 21, "700 to 1350 nm": 3.8}, "mean_interband_ε2_from_800_to_2500_nm": 47}, "structure": {"cell": {"a": 7.737, "c": 3.772}, "sites": [["Sc", "2a", 0, 0, 0], ["Cu", "8h", 0.3257, 0.3257, 0], ["Cu", "8i", 0.3405, 0, 0]], "relaxed_in": "r²SCAN", "starting_structure": "a calculated one from the Alexandria database"}, "ground_state": {"method": "r²SCAN", "program": "dft", "energy_above_hull_meV_per_atom": 90, "magnetic_order": "none"}, "notes_on_the_results": {"notes": ["The free electrons' plasma energy is 5.23 eV (4.8 across c and 6.1 along c). The plasmon is given for light polarised along c, where the crystal conducts best. That polarisation's ε₁ first rises through zero at 2.44 eV, but with an ε₂ of 12 that is too damped to count as a plasmon. The lowest zero that is sharp, or has little loss, is the plasmon at 11.59 eV.", "Up to 8 eV, the mean ε₂ of the transitions between bands has local peaks of 15 at 3.3 eV and 5.9 at 5.8 eV. For light polarised along c, the ε₂ of the transitions between bands is already over 1 at 0.3 eV, the lowest energy that is looked at, so no onset is given. A clear window, in which it stays under 1 just above the plasmon, is looked for only where the plasmon lies under 5 eV.", "At 633 nm, depending on the polarisation, it reflects 67% across c and 65% along c, a contrast of 2 points.", "Between 0.5 and 5 eV, a small sphere of it in water absorbs with its most prominent peak at 2.32 eV, where its cross-section for each volume is 25 μm² per μm³ and ε is −3.5 + 9.6i for the polarisation that absorbs most. By 5 eV that cross-section has risen further, to 97. The sphere's plasmon needs ε₁ near −3.5 and a small ε₂.", "From 2.64 eV to 2.93 eV, ε₁ is negative for one polarisation and positive for another, and that is the widest of several such stretches. But to count as hyperbolic it has to be larger in size than ε₂ in both, and no such range is 0.05 eV wide. Within that stretch it comes nearest at 2.80 eV, where ε is 0.64 + 13i across c and −3.4 + 14i along c."]}, "run_times": {"this_property": ["r²SCAN single point with independent-particle optics (9 atoms, 648 k-points, 126 bands, k·p interpolation between the k-points): 1.7 min on 4 vCPUs (Intel Xeon)."]}}